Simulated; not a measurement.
{"formula": "Y3Al5O12", "space_group": "Ia-3d", "property": "a dopant's or impurity's charge states, levels and formation energy", "of": {"defect": "Cu on Y's site"}, "series": ["Guests on Y's site in Y3Al5O12 (Ia-3d)", "Cu on Y's site in different crystals"], "results": {"r²SCAN": {"method": {"name": "r²SCAN supercell at one k-point, searched from several starting structures in PBEsol, corrected for its size, and set against HSE06's band edges, with the energies of the states that are stable or nearly so from a larger supercell of 160 atoms", "program": "VASP 6.6.1 for the supercells and the alignment of the band edges, and our DFT code for the host's permittivities, gap in HSE06 and competing phases, with our own scripts for the search, the relaxations and the size correction", "known_error": "As it's run here, against 45 measured levels of 3d metals on a site (19 in Si or Ge), this method was 0.21 eV off on average, or 17% of the gap (101% at worst), and mostly too high, where guessing mid-gap is 24% off. Any that it didn't find in the gap (8) count as at its edge. That missed our pass mark, since it often mistook the change from one guest to another. As it's run here, 30 levels of 3d metals were 0.19 eV from measured ones on average, or 22% of their mean depth, and mostly too high. Any that it didn't find in the gap (1) count as at its edge. The tests of the method as it's run here weren't blind: the calculation, and our rules for which values count, were refined after results on those cases had been seen, though nothing was fitted to them. With earlier builds and no larger supercell, a blind test passed our mark on 28 levels of Ti to Cu, nearly all in tetrahedral semiconductors, whose depths were 0.18 eV from measured ones on average (21% of the mean depth), though both in gaps of over 3.5 eV were 0.8 eV too high. Formation energies were checked only for 8 interstitial 3d metals in Si, and were 0.43 eV (16%) from measured ones on average, and mostly too low.", "formation_energies": "They are VASP's, all lowered by 0.07 eV, which is our DFT code's difference from it on single points at a charge of −1, each with its own elements. That is because VASP's PAW files here are lighter. At a charge of +3 the shifted energy still lies about 0.12 eV above our DFT code's."}, "values": {"host_band_gap_in_HSE06_eV": 6.25, "stable_charges": null, "transition_levels": [{"charges": "0/-1", "above_valence_band_eV": 1.67, "below_conduction_band_eV": 4.59}, {"charges": "-1/-2", "above_valence_band_eV": 4.07, "below_conduction_band_eV": 2.18}], "formation_energy_with_fermi_level_at_valence_band_top_eV": {"0": 2.81, "-1": 4.47, "-2": 8.55}, "formation_energy_with_fermi_level_in_mid_gap_eV": 1.35, "growth_for_these_energies": {"favours_the_defect": "most", "chemical_potentials_from_elements_at_0_K_eV": {"Cu": -0.47, "Y": -8.43}, "in_equilibrium_with": ["O₂ gas at 1000 K and 1 bar", "solid CuO from the Materials Project", "solid Al₂O₃ from the Materials Project"]}, "unpaired_electrons": {"0": null, "-1": 1, "-2": 0}}, "bader_charges": {"method": "Bader's partition of r²SCAN's density in our DFT code, on VASP's structures and spins, in units of e. They are usually much smaller than formal charges.", "by_the_cell's_charge": {"+3": {"guest": 1.32, "atom_that_it_replaces": 2.25, "nearest_neighbours": [{"element": "O", "count": 4, "mean_charge": -1.41, "in_the_perfect_crystal": -1.64}]}, "+1": {"guest": 1.3, "atom_that_it_replaces": 2.25, "nearest_neighbours": [{"element": "O", "count": 4, "mean_charge": -1.41, "in_the_perfect_crystal": -1.64}]}, "0": {"guest": 1.29, "atom_that_it_replaces": 2.25, "nearest_neighbours": [{"element": "O", "count": 4, "mean_charge": -1.43, "in_the_perfect_crystal": -1.64}]}, "−1": {"guest": 1.17, "atom_that_it_replaces": 2.25, "nearest_neighbours": [{"element": "O", "count": 4, "mean_charge": -1.56, "in_the_perfect_crystal": -1.64}]}, "−2": {"guest": 0.71, "atom_that_it_replaces": 2.25, "nearest_neighbours": [{"element": "O", "count": 4, "mean_charge": -1.63, "in_the_perfect_crystal": -1.64}]}}}, "second_code": {"method": "Our DFT code repeated the stable states in r²SCAN as single points on VASP's structures and spins, with its own PAW files and its own energies of the elements. It then searched each for a lower electronic state, with the spin free and the atoms held. The structures, the band edges, any change in a larger supercell and any hydrogen-like estimate are taken from the first calculation, so those aren't checked.", "levels_above_valence_band": {"(0/−1)": {"VASP_eV": 1.67, "dft_eV": 1.71, "difference_as_percent_of_the_gap": 0.6}, "(−1/−2)": {"VASP_eV": 4.07, "dft_eV": 4.14, "difference_as_percent_of_the_gap": 1.1}}, "formation_energy_from_the_elements_in_mid_gap": {"VASP_eV": 9.38, "dft_eV": 9.31, "difference_as_percent": -0.8}, "search_by_charge": {"+3": "It found no state more than 0.05 eV lower.", "+1": "It found no state more than 0.05 eV lower.", "0": "It found no state more than 0.05 eV lower.", "−1": "It found no state more than 0.05 eV lower.", "−2": "It found no state more than 0.05 eV lower."}}, "g0w0": {"method": "Our DFT code ran G₀W₀ from r²SCAN, without spin–orbit coupling, on the host's own cell, with a k-mesh of 2×2×2, and on the defect's closed shells, with the supercell's 80 sites and one k-point. A closed shell's quasiparticle gives the level with the atoms held, and our own code corrects that for the cell's size, taking its charge as a point. VASP's energy of the relaxation that follows is added where an electron leaves, and subtracted where one arrives. A level that takes several electrons at once is the mean of its steps. These levels weren't converged in the cell's size or checked against measurements, and a d or f level can depend strongly on the functional from which G₀W₀ starts.", "host's_gap_eV": 7.38, "levels": {"(0/−1)": {"r²SCAN's_level_as_percent_of_HSE06's_gap": 27, "doubt": "Our DFT code warned of this quasiparticle, or it mixes several of r²SCAN's orbitals.", "G₀W₀'s_level_above_its_valence_band_eV": 1.77, "as_percent_of_its_gap": 24, "steps": [{"from_charge": 0, "to_charge": -1, "G₀W₀'s_level_with_the_atoms_held_eV": 2.67, "r²SCAN's_relaxation_energy_eV": 0.86, "change_in_a_larger_supercell_eV": -0.03}]}, "(−1/−2)": {"r²SCAN's_level_as_percent_of_HSE06's_gap": 65, "G₀W₀'s_level_above_its_valence_band_eV": 5.13, "as_percent_of_its_gap": 70, "steps": [{"from_charge": -2, "to_charge": -1, "G₀W₀'s_level_with_the_atoms_held_eV": 4.03, "r²SCAN's_relaxation_energy_eV": 1.14, "change_in_a_larger_supercell_eV": -0.04}]}}}}, "HSE06": {"method": {"name": "HSE06 supercell at one k-point, with the atoms relaxed from where r²SCAN left them after a search in PBEsol, and also from where the other hybrid did, and corrected for its size, with r²SCAN's changes of energy in a larger supercell of 160 atoms", "program": "Our DFT code, after the semilocal runs in VASP 6.6.1, with our own scripts for the search, the relaxations and the size correction", "known_error": "As it's run here, against 45 measured levels of 3d metals on a site (19 in Si or Ge), this method was 0.18 eV off on average, or 16% of the gap (101% at worst), where guessing mid-gap is 24% off. Any that it didn't find in the gap (7) count as at its edge. That missed our pass mark, since it often mistook the change from one guest to another. As it's run here, 30 levels of 3d metals were 0.18 eV from measured ones on average, or 21% of their mean depth. Any that it didn't find in the gap (5) count as at its edge. The tests of the method as it's run here weren't blind: the calculation, and our rules for which values count, were refined after results on those cases had been seen, though nothing was fitted to them."}, "values": {"host_band_gap_eV": 6.28, "stable_charges": null, "transition_levels": [{"charges": "+1/0", "above_valence_band_eV": null, "below_conduction_band_eV": null}, {"charges": "0/-1", "above_valence_band_eV": 1.21, "below_conduction_band_eV": 5.07}, {"charges": "-1/-2", "above_valence_band_eV": 4.01, "below_conduction_band_eV": 2.28}], "capture_of_a_carrier": {"charge_before": -2, "captures": "hole", "zero_phonon_line_eV": 4.01, "relaxation_energy_eV": 1.3, "mean_phonon_energy_meV": 56, "huang_rhys_factor": 23.2, "classical_barrier_to_nonradiative_capture_eV": 1.41, "emission_peak_if_radiative_eV": 2.71, "emission_width_at_300_K_eV": 0.71}}}, "DD-RSH-CAM": {"method": {"name": "DD-RSH-CAM supercell at one k-point, with the atoms relaxed from where r²SCAN left them after a search in PBEsol, and also from where the other hybrid did, and corrected for its size, with r²SCAN's changes of energy in a larger supercell of 160 atoms", "program": "Our DFT code, after the semilocal runs in VASP 6.6.1, with our own scripts for the search, the relaxations and the size correction", "known_error": "As it's run here, against 42 measured levels of 3d metals on a site (19 in Si or Ge), this method was 0.23 eV off on average, or 19% of the gap (89% at worst), where guessing mid-gap is 24% off. Any that it didn't find in the gap (7) count as at its edge. That missed our pass mark, since it often mistook the change from one guest to another. It gave no value for 3 more. As it's run here, 27 levels of 3d metals were 0.44 eV from measured ones on average, or 51% of their mean depth. We count that as a miss. Any that it didn't find in the gap (7) count as at its edge. It gave no value for 3 more, which may be the harder ones. The tests of the method as it's run here weren't blind: the calculation, and our rules for which values count, were refined after results on those cases had been seen, though nothing was fitted to them."}, "values": {"host_band_gap_eV": 8.08, "stable_charges": null, "transition_levels": [{"charges": "+1/0", "above_valence_band_eV": null, "below_conduction_band_eV": null}, {"charges": "0/-1", "above_valence_band_eV": 2.6, "below_conduction_band_eV": 5.47}, {"charges": "-1/-2", "above_valence_band_eV": 5.95, "below_conduction_band_eV": 2.13}], "capture_of_a_carrier": {"charge_before": 0, "captures": "electron", "zero_phonon_line_eV": 5.47, "relaxation_energy_eV": 1.58, "mean_phonon_energy_meV": 68, "huang_rhys_factor": 23.4, "classical_barrier_to_nonradiative_capture_eV": 2.39, "emission_peak_if_radiative_eV": 3.89, "emission_width_at_300_K_eV": 0.83}}}}, "formation_energy_from_the_elements_in_mid_gap": {"about": "The guest comes from its element at 0 K, and any atom that it replaces returns to its own, so no compound limits their chemical potentials. The Fermi level is in the middle of HSE06's gap, and each method has its own lowest charge there. The elements have r²SCAN's structures and magnetic orders in each method, but for weak moments and moves worth under 0.05 eV, and any change that r²SCAN found in a larger supercell is added in each. Unless it's noted otherwise, the r²SCAN and rev-vdW-DF2 values are VASP's, shifted by our DFT code's difference from it on single points in r²SCAN. The HSE06 value comes from the same code and supercells as its levels, with no dispersion forces. The rev-vdW-DF2 value comes from single points in VASP on r²SCAN's structures and spins, at each charge within 0.5 eV of the lowest in r²SCAN. HSE06's and rev-vdW-DF2's formation energies haven't been checked against measurements.", "r²SCAN": {"program": "VASP, shifted towards our DFT code", "charge": -1, "energy_eV": 9.31}, "HSE06": {"no_value": "It isn't settled in this method."}, "rev-vdW-DF2": {"program": "VASP, shifted towards our DFT code", "charge": -1, "energy_eV": 9.2}, "agreement": {"on_the_sign": "they agree", "spread_eV": 0.11, "spread_as_percent_of_the_mean_size": 1}}, "explaining_quantities": {"about": "These are for the first supercell, and the charges that came out stable, except those whose energy is only an estimate. Each functional relaxes from the last one's structure, and stops once it's predicted to gain under 8 meV more (16 in r²SCAN, after its first step), so distances may be a few hundredths of an Å off its own minimum, or still the last one's. One k-point can split bonds that should be equal, by as much as 6% for a soft centre in a narrow gap, and so a splitting of that size doesn't show a real distortion. A guest's move off its site may be false too. Orbitals are Kohn–Sham ones at the supercell's one k-point, which misses the band edges, and count from that functional's own valence-band top with no correction for the cell's charge, so they aren't transition levels. The nearest atoms needn't all be bonded.", "host_band_edges_on_r²SCAN's_structure_with_the_mean_potentials_aligned": {"r²SCAN": {"valence_band_top_eV": 0.0, "conduction_band_bottom_eV": 5.12}, "HSE06": {"valence_band_top_eV": -0.83, "conduction_band_bottom_eV": 5.42}}, "host_static_permittivity_in_r²SCAN_principal_values": [11.2, 11.2, 11.2], "r²SCAN": {"moments_and_shares": "within VASP's atomic spheres", "nearest_atoms_of_the_replaced_atom_Å": {"O": [2.31, 2.31, 2.31, 2.31, 2.44, 2.44, 2.44, 2.44]}, "by_charge": {"+3": {"is_settled": false, "nearest_atoms_Å": {"O": [1.87, 1.89, 1.92, 1.92, 2.45], "Al": [2.61, 2.79, 2.83]}, "guest_off_its_site_Å": 0.97, "largest_move_of_a_host_atom_Å": 1.1, "the_cell's_moment_μB": 1, "moment_on_the_guest_μB": 0.0, "highest_filled_orbital": {"eV": -0.02, "percent_on_the_guest": 1}, "lowest_empty_orbital": {"eV": 0.46, "percent_on_the_guest": 0}}, "+1": {"is_settled": false, "nearest_atoms_Å": {"O": [1.85, 1.85, 1.92, 1.93], "Al": [2.9, 2.9], "Y": [3.03, 3.03]}, "guest_off_its_site_Å": 0.94, "largest_move_of_a_host_atom_Å": 0.15, "the_cell's_moment_μB": 1, "moment_on_the_guest_μB": 0.0, "highest_filled_orbital": {"eV": 0.22, "percent_on_the_guest": 0}, "lowest_empty_orbital": {"eV": 0.4, "percent_on_the_guest": 3}}, "0": {"is_settled": false, "nearest_atoms_Å": {"O": [1.86, 1.86, 1.95, 1.95, 3.01, 3.01], "Al": [2.91, 2.91]}, "guest_off_its_site_Å": 0.9, "largest_move_of_a_host_atom_Å": 0.17, "the_cell's_moment_μB": 0, "highest_filled_orbital": {"eV": 0.46, "percent_on_the_guest": 3}, "lowest_empty_orbital": {"eV": 0.86, "percent_on_the_guest": 46}}, "-1": {"is_settled": false, "nearest_atoms_Å": {"O": [1.94, 1.94, 2.07, 2.07, 2.92, 2.93], "Al": [2.93, 2.93]}, "guest_off_its_site_Å": 0.78, "largest_move_of_a_host_atom_Å": 0.16, "the_cell's_moment_μB": 1, "moment_on_the_guest_μB": 0.64, "highest_filled_orbital": {"eV": 0.69, "percent_on_the_guest": 30}, "lowest_empty_orbital": {"eV": 2.44, "percent_on_the_guest": 70}}, "-2": {"is_settled": false, "nearest_atoms_Å": {"O": [2.08, 2.09, 2.29, 2.39, 2.73, 2.78, 2.91], "Al": [2.96]}, "guest_off_its_site_Å": 0.54, "largest_move_of_a_host_atom_Å": 0.17, "the_cell's_moment_μB": 0, "highest_filled_orbital": {"eV": 3.53, "percent_on_the_guest": 88}, "lowest_empty_orbital": {"eV": 5.44, "percent_on_the_guest": 0}}}}, "HSE06": {"moments_and_shares": "Hirshfeld's and Voronoi's, in our DFT code", "nearest_atoms_of_the_replaced_atom_Å": {"O": [2.3, 2.3, 2.31, 2.31, 2.44, 2.44, 2.44, 2.44]}, "by_charge": {"+3": {"is_settled": false, "nearest_atoms_Å": {"O": [1.83, 1.87, 1.88, 1.89, 2.54, 2.78], "Al": [2.59, 2.76]}, "guest_off_its_site_Å": 1.02, "largest_move_of_a_host_atom_Å": 1.06, "the_cell's_moment_μB": 1, "moment_on_the_guest_μB": 0.0, "highest_filled_orbital": {"eV": 0.03, "percent_on_the_guest": 0}, "lowest_empty_orbital": {"eV": 1.93, "percent_on_the_guest": 0}}, "+1": {"is_settled": false, "nearest_atoms_Å": {"O": [1.9, 1.9, 2.03, 2.04, 3.02, 3.03], "Al": [2.91, 2.91]}, "guest_off_its_site_Å": 0.86, "largest_move_of_a_host_atom_Å": 0.15, "the_cell's_moment_μB": 1, "moment_on_the_guest_μB": 0.72, "highest_filled_orbital": {"eV": 0.21, "percent_on_the_guest": 20}, "lowest_empty_orbital": {"eV": 1.95, "percent_on_the_guest": 1}}, "0": {"is_settled": false, "nearest_atoms_Å": {"O": [1.91, 1.93, 2.06, 2.06, 2.9], "Al": [2.91, 2.94, 3.01]}, "guest_off_its_site_Å": 0.82, "largest_move_of_a_host_atom_Å": 0.16, "the_cell's_moment_μB": 0, "moment_on_the_guest_μB": -0.71, "highest_filled_orbital": {"eV": 0.39, "percent_on_the_guest": 4}, "lowest_empty_orbital": {"eV": 1.94, "percent_on_the_guest": 1}}, "-1": {"is_settled": false, "nearest_atoms_Å": {"O": [1.94, 1.94, 2.07, 2.07, 2.92, 2.92], "Al": [2.94, 2.94]}, "guest_off_its_site_Å": 0.78, "largest_move_of_a_host_atom_Å": 0.17, "the_cell's_moment_μB": 1, "moment_on_the_guest_μB": 0.73, "highest_filled_orbital": {"eV": 0.52, "percent_on_the_guest": 3}, "lowest_empty_orbital": {"eV": 4.36, "percent_on_the_guest": 71}}, "-2": {"is_settled": false, "nearest_atoms_Å": {"O": [2.26, 2.27, 2.46, 2.47, 2.51, 2.51, 2.69, 2.69]}, "guest_off_its_site_Å": 0.15, "largest_move_of_a_host_atom_Å": 0.16, "the_cell's_moment_μB": 0, "highest_filled_orbital": {"eV": 2.99, "percent_on_the_guest": 82}, "lowest_empty_orbital": {"eV": 6.61, "percent_on_the_guest": 0}}}}, "DD-RSH-CAM": {"moments_and_shares": "Hirshfeld's and Voronoi's, in our DFT code", "nearest_atoms_of_the_replaced_atom_Å": {"O": [2.3, 2.3, 2.3, 2.3, 2.46, 2.46, 2.46, 2.46]}, "by_charge": {"+4": {"is_settled": false, "nearest_atoms_Å": {"O": [1.92, 1.93, 2.02, 2.1, 2.36, 2.5, 2.73], "Al": [2.9]}, "guest_off_its_site_Å": 0.68, "largest_move_of_a_host_atom_Å": 1.49, "the_cell's_moment_μB": 2, "moment_on_the_guest_μB": 0.88, "highest_filled_orbital": {"eV": -0.25, "percent_on_the_guest": 0}, "lowest_empty_orbital": {"eV": 3.92, "percent_on_the_guest": 5}}, "+3": {"is_settled": false, "nearest_atoms_Å": {"O": [1.96, 1.96, 1.99, 2.23, 2.26, 2.8], "Al": [2.82, 2.95]}, "guest_off_its_site_Å": 0.77, "largest_move_of_a_host_atom_Å": 1.0, "the_cell's_moment_μB": 1, "moment_on_the_guest_μB": -0.86, "highest_filled_orbital": {"eV": -0.03, "percent_on_the_guest": 0}, "lowest_empty_orbital": {"eV": 4.02, "percent_on_the_guest": 6}}, "+1": {"is_settled": false, "nearest_atoms_Å": {"O": [1.9, 1.9, 2.04, 2.04, 3.03, 3.03], "Al": [2.9, 2.9]}, "guest_off_its_site_Å": 0.88, "largest_move_of_a_host_atom_Å": 0.16, "the_cell's_moment_μB": 1, "moment_on_the_guest_μB": 0.85, "highest_filled_orbital": {"eV": -0.06, "percent_on_the_guest": 0}, "lowest_empty_orbital": {"eV": 4.71, "percent_on_the_guest": 2}}, "0": {"is_settled": false, "nearest_atoms_Å": {"O": [1.91, 1.92, 2.07, 2.08, 2.86], "Al": [2.91, 2.95, 3.0]}, "guest_off_its_site_Å": 0.79, "largest_move_of_a_host_atom_Å": 0.17, "the_cell's_moment_μB": 0, "moment_on_the_guest_μB": -0.86, "highest_filled_orbital": {"eV": 0.37, "percent_on_the_guest": 1}, "lowest_empty_orbital": {"eV": 4.76, "percent_on_the_guest": 2}}, "-1": {"is_settled": false, "nearest_atoms_Å": {"O": [1.94, 1.94, 2.1, 2.1, 2.87, 2.87], "Al": [2.96, 2.96]}, "guest_off_its_site_Å": 0.72, "largest_move_of_a_host_atom_Å": 0.18, "the_cell's_moment_μB": 1, "moment_on_the_guest_μB": 0.87, "highest_filled_orbital": {"eV": 0.47, "percent_on_the_guest": 1}, "lowest_empty_orbital": {"eV": 8.4, "percent_on_the_guest": 1}}, "-2": {"is_settled": false, "nearest_atoms_Å": {"O": [2.32, 2.33, 2.39, 2.39, 2.57, 2.6, 2.63, 2.67]}, "guest_off_its_site_Å": 0.05, "largest_move_of_a_host_atom_Å": 0.16, "the_cell's_moment_μB": 0, "highest_filled_orbital": {"eV": 2.16, "percent_on_the_guest": 70}, "lowest_empty_orbital": {"eV": 8.42, "percent_on_the_guest": 0}}}}}, "structure": {"host": {"relaxed_in": "r²SCAN", "relaxed_by": "our DFT code", "cell": {"a": 12.01}, "sites": [["Y", "24c", 0.125, 0, 0.25], ["Al", "16a", 0, 0, 0], ["Al", "24d", 0.375, 0, 0.25], ["O", "96h", 0.0307, 0.0504, 0.649]], "starting_structure": "a measured one from the Crystallography Open Database"}, "defect_in_r²SCAN": {"supercell_vectors_Å": [[6.005, 6.005, -6.005], [6.005, 6.005, 6.005], [6.005, -6.005, -6.005]], "the_16_nearest_atoms_from_the_guest_by_charge_Å": {"+3, not settled": [["O", 1.27, 0.66, -1.21], ["O", -0.78, 1.72, -0.15], ["O", 1.16, -1.52, 0.1], ["O", -0.35, -0.12, 1.88], ["O", -1.84, -1.6, -0.17], ["Al", 2.49, -0.52, -0.6], ["Al", 0.99, 2.54, -0.6], ["Al", 0.96, 1.01, 2.46], ["O", 1.53, 2.07, 1.18], ["O", -1.1, -2.64, -0.99], ["O", -2.46, 0.18, -1.98], ["Al", -2.07, 2.4, 0.94], ["Y", 0.93, -2.03, 2.48], ["O", -0.35, -0.92, -3.19], ["Al", -2.04, -0.48, 2.69], ["O", -2.66, 1.19, 2.08]], "+1, not settled": [["O", -1.78, -0.03, -0.5], ["O", 1.78, 0.5, 0.03], ["O", 0.27, -0.98, -1.64], ["O", -0.27, 1.64, 0.98], ["Al", 1.53, 2.37, 0.66], ["Al", -1.53, -0.66, -2.37], ["Y", 1.54, 0.89, -2.46], ["Y", -1.54, 2.46, -0.89], ["O", -1.91, -1.34, 1.96], ["O", 1.91, -1.96, 1.34], ["O", 0.9, 2.7, -1.13], ["O", -0.91, 1.13, -2.7], ["Al", 2.95, -0.72, 0.68], ["Al", -2.95, -0.67, 0.72], ["O", -0.26, -3.21, 0.28], ["O", 0.26, -0.28, 3.21]], "0, not settled": [["O", 1.79, 0.53, 0.01], ["O", -1.79, -0.01, -0.52], ["O", 0.27, -0.96, -1.68], ["O", -0.27, 1.68, 0.96], ["Al", 1.52, 2.39, 0.65], ["Al", -1.53, -0.64, -2.39], ["O", -1.91, -1.3, 1.93], ["O", 1.91, -1.93, 1.3], ["Y", 1.53, 0.91, -2.47], ["Y", -1.54, 2.47, -0.91], ["O", -0.91, 1.15, -2.72], ["O", 0.91, 2.72, -1.15], ["Al", 2.94, -0.71, 0.66], ["Al", -2.94, -0.66, 0.71], ["O", -0.27, -3.2, 0.25], ["O", 0.27, -0.25, 3.2]], "-1, not settled": [["O", 1.83, -0.64, 0.07], ["O", -1.83, -0.07, 0.64], ["O", -0.28, -1.84, -0.9], ["O", 0.27, 0.9, 1.84], ["O", -1.92, 1.21, -1.84], ["O", 1.92, 1.85, -1.21], ["Al", 1.51, -2.45, -0.56], ["Al", -1.51, 0.56, 2.45], ["Al", 2.94, 0.6, -0.57], ["Al", -2.94, 0.57, -0.6], ["Y", 1.52, -0.97, 2.49], ["Y", -1.52, -2.49, 0.97], ["O", 0.28, 0.16, -3.11], ["O", -0.28, 3.11, -0.17], ["O", -0.9, -1.24, 2.82], ["O", 0.9, -2.82, 1.24]], "-2, not settled": [["O", -1.86, -0.21, 0.9], ["O", 1.9, -0.83, 0.28], ["O", -0.25, -2.15, -0.74], ["O", 0.29, 0.81, 2.22], ["O", -1.91, 1.07, -1.63], ["O", 1.95, 1.71, -1.01], ["O", 0.3, 0.02, -2.9], ["Al", -2.91, 0.43, -0.36], ["O", -0.26, 2.98, 0.04], ["Al", 2.94, 0.43, -0.36], ["Al", 1.52, -2.59, -0.36], ["Al", -1.47, 0.43, 2.65], ["Y", -1.46, -2.55, 1.13], ["Y", 1.5, -1.06, 2.61], ["O", 0.92, -2.98, 1.44], ["O", -0.88, -1.38, 3.05]]}}}, "notes": {"on all the methods": ["Charges from +4 to −4 were calculated, in a supercell of 80 atoms whose images lie 10.4 Å apart. There, at one mean-value k-point, away from Γ, VASP relaxed 136 defect structures with PBEsol, and then, with r²SCAN, the best at each charge that the defect held. A relaxation stops, often at its first step in the second functional, once it is predicted to gain under 4 meV more in the first or 8 meV in the second (16 after its first step), and that gain is counted. One that runs out of steps may have up to 50 meV left. The size correction (after Kumagai and Oba) uses a static permittivity of 11.2. Of the structures in PBEsol, 68 began from random distortions, at charges of +4, +3, +2, +1, 0, −1 and −2, and 18 of these came to no usable end. Where PBEsol left other forms near the best there, the lowest few were relaxed in r²SCAN too. Last, 14 in PBEsol began from the best structure of a nearby charge. That stage found no clearly lower state that is counted. Since the first supercell's size can decide between close structures, eight more of them, at charges of +1, 0, −1 and −2, were relaxed in r²SCAN in a larger one too. No clearly lower state came of that.", "Only the nearest neighbours are listed, so longer bonds may be left out.", "Every value leaves out spin–orbit coupling, which in r²SCAN hardly changes the host's gap.", "The host was relaxed with its symmetry kept. On a coarser k-mesh that both codes took, VASP's gap with the supercell's PAW files differs from our DFT code's in HSE06 by +0.012 eV (+0.2%).", "DD-RSH-CAM's share of exact exchange comes from the electronic permittivity in r²SCAN, and wasn't made self-consistent. Fitted to the screening in the random-phase approximation on r²SCAN's bands, its inverse range is 1.45 Å⁻¹.", "The search can still miss a lower structure. In 91 settled defects of a random sample, twelve further random starting structures at each charge that they held lowered the least energy at some Fermi level by over 0.1 eV in 11, in r²SCAN's first supercell. The median of those falls was 0.4 eV (17% of the gap), and the largest 1.9 eV. Counting unstable charges too, 27 of 424 states fell by over 0.1 eV. This record's values include no such further random structures.", "To scale any error here, 0.1 eV is 1.6% of this crystal's gap in HSE06. The tests and other runs of ours that the methods' notes cite mostly used earlier builds of the programs."], "on r²SCAN": ["Aligned by the mean electrostatic potential, HSE06's valence-band top lies 0.83 eV below r²SCAN's, and its conduction-band bottom 0.31 eV above r²SCAN's, whose gap is 5.12 eV with the supercell's settings. Unless it is said below, a deep level stays put while those edges move, so its depth changes by that edge's shift.", "With r²SCAN, VASP also relaxed the states that are stable or nearly so in a larger supercell, of 160 atoms whose images lie 12.0 Å apart, and corrected them likewise. That changed their energies by −0.12 eV at +3, −0.01 eV at +2, −0.02 eV at +1, +0.03 eV at 0, 0.00 eV at −1 and −0.04 eV at −2. The results include those changes, while the structures and the relaxation that follows a capture are the first cell's. Any other charge takes the change of the nearest one that was repeated. Counting from the valence-band top, the first cell alone gave (+3/+1) at 0.21 eV; (+1/0) at 1.13 eV; (0/−1) at 1.70 eV; (−1/−2) at 4.11 eV. Not all of that is settled.", "At a charge of −2, it has 4 O at 2.08 to 2.39 Å, where Y had 8 O at 2.31 to 2.44 Å (of which 4 O are now 2.73 to 2.99 Å away), and lies 0.5 Å off the site. At a charge of −1, with one unpaired electron and 65% of the atoms' spin on one Cu, it has 4 O at 1.94 to 2.07 Å, where Y had 8 O at 2.31 to 2.44 Å (of which 4 O are now 2.92 to 3.13 Å away), and lies 0.8 Å off the site. At a charge of 0, it has 4 O at 1.86 to 1.95 Å, where Y had 8 O at 2.31 to 2.44 Å (of which 4 O are now 3.01 to 3.22 Å away), and lies 0.9 Å off the site. At a charge of +1, with one unpaired electron and 74% of the atoms' spin on four O, it has 4 O at 1.85 to 1.93 Å, where Y had 8 O at 2.31 to 2.44 Å (of which 4 O are now 3.04 to 3.23 Å away), and lies 0.9 Å off the site. At a charge of +3, with one unpaired electron and 68% of the atoms' spin on two O, it has 5 O at 1.87 to 2.45 Å, where Y had 8 O at 2.31 to 2.44 Å (of which 3 O are now 3.02 to 3.34 Å away), and lies 1.0 Å off the site, and one O atom has moved 1.1 Å off its site, and two O have formed a bond of 1.52 Å.", "Of that relaxation, 0.43 eV is the correction for the cell's size, mostly for the ions' polarisation beyond it. The motion and its forces are only those within the cell. By the forces that set off that motion, the phonons' mean energy is 59 meV, and so the Huang–Rhys factor is 19. That makes the band 0.61 eV wide at half its height in the cold, and 0.68 eV at 300 K. The two states' parabolas cross 1.9 eV up, which is the classical barrier to capture without light. Any error in HSE06's gap passes into these energies. Stiff modes rule the phonons' mean energy, so the Huang–Rhys factor is a lower bound. This isn't the light of a transition within Cu's own d or f shells, which wasn't calculated. The hole is taken from its band's edge, though by this method it first traps itself in this crystal, by 0.66 eV, which would lower the zero-phonon line by as much. In our tests of an earlier version of this method in GaN, emission peaks were 0.15 to 0.9 eV too low, or 4 to 26% of its gap.", "At a charge of 0 at least one starting structure didn't settle, or moved atoms too far out for this cell, and is left out. Where Cu has a partly filled d or f shell, its levels are less sure, since r²SCAN misplaces such a shell. The spin isn't settled, since in the first supercell, with three unpaired electrons the charge of +3 lies only about 0.11 eV higher than with one; and with two unpaired electrons the charge of 0 lies only about 0.01 eV higher than with none.", "At a charge of +1, but for the move of the valence-band top to HSE06's, holes are bound hardly more deeply than in the perfect crystal, if at all, and may lie on the host. So that charge isn't counted. The closed shell at a charge of +2 came out unstable beside a stable open one, from whose structure it may not have been started. So a lower form or spin of it may have been missed, and its energy and levels aren't settled. At a charge of +3, some of the holes are in a bond between the host's own O atoms. In r²SCAN the lowest such bond that we found in the perfect crystal, calculated likewise, has its own level (+2/0) 0.23 eV above the valence-band top. The defect's state in r²SCAN lies only 0.05 eV lower than it would with such holes in such bonds far away, so they are taken as the host's, and that method counts no charge from +3 up. Whether a charge more positive than 0 is stable isn't known, since that turns on an energy that this method can't give.", "These numbers aren't settled, and are only for information. The charges that came out stable are +3, +1, 0, −1 and −2. With the Fermi level at the valence-band top, the formation energy came out at 1.56 eV at a charge of +4, 1.11 eV at +3, 1.75 eV at +2 and 1.64 eV at +1. Counted from the valence-band top, the runs put the level (+3/+1) at 0.26 eV and the level (+1/0) at 1.17 eV.", "O₂ is taken as no richer than at 1000 K and 1 bar, and all else is at 0 K. With the Fermi level less than 1.98 eV below the conduction-band bottom its energy is below zero, so it would form until it had pushed the Fermi level back.", "HSE06 often makes so wide a gap too narrow, by a few tenths of an eV or, in the widest, by over 2 eV, so levels may lie further from one edge or both than is given, and one just inside the true gap may be missed. The edges' error also passes into the formation energies of charged states, and of those with a shallow or localised carrier.", "The chemical potentials rest on energies at 0 K in r²SCAN, by our DFT code, of the elements, the host and any competing phases, each relaxed within its symmetry and searched for lower magnetic states in small cells. Those phases were picked from lists of known and predicted crystals by earlier calculations and learned potentials' estimates, so one may have been missed. Unmeasured cells that seem to be only the host with a little of the guest weren't counted."], "on HSE06": ["Our DFT code then relaxed the perfect cell and 16 of the defect's structures in HSE06, on the same lattice. The perfect cell's atoms moved by up to 0.01 Å, which gained 0.02 eV, and the defect's structures were given the same moves beforehand. The valence-band top and the gap of 6.28 eV are HSE06's by our DFT code for the crystal's own cell, whose atoms were relaxed likewise, but on a k-mesh and with its symmetry kept. That widened the gap by 0.03 eV.", "The study in r²SCAN has these doubts. At a charge of +1, but for the move of the valence-band top to HSE06's, holes are bound hardly more deeply than in the perfect crystal, if at all, and may lie on the host. So that charge isn't counted. The closed shell at a charge of +2 came out unstable beside a stable open one, from whose structure it may not have been started. So a lower form or spin of it may have been missed, and its energy and levels aren't settled. At a charge of +3, some of the holes are in a bond between the host's own O atoms. In r²SCAN the lowest such bond that we found in the perfect crystal, calculated likewise, has its own level (+2/0) 0.23 eV above the valence-band top. The defect's state in r²SCAN lies only 0.05 eV lower than it would with such holes in such bonds far away, so they are taken as the host's, and that method counts no charge from +3 up. Whether a charge more positive than 0 is stable isn't known, since that turns on an energy that this method can't give. The hybrid started only from its structures and what those became in the other hybrid, so a level beside a charge of +2 and +1 isn't settled here either.", "At a charge of +3, some of the holes are in a bond between the host's own O atoms. In HSE06 the lowest such bond that we found in the perfect crystal, calculated likewise, has its own level (+2/0) 0.34 eV above the valence-band top. The defect's state in HSE06 lies 0.06 eV higher than it would with such holes in such bonds far away, so they are taken as the host's, and that method counts no charge from +3 up. Whether a charge more positive than +1 is stable isn't known.", "At each structure's end our DFT code searched for a lower electronic state, with the net spin free. The atoms were held in that search, so it can miss a state that is lower only once they have moved. For the states that count it found none more than 0.03 eV lower.", "At a charge of +4 the defect was also relaxed from the structure and spin that it has in DD-RSH-CAM, which gave no clearly lower state that it holds tightly. At a charge of +3 the defect was also relaxed from the structure and spin that it has in DD-RSH-CAM, which gave no clearly lower state that it holds tightly. At a charge of +2 the defect was also relaxed from the structure and spin that it has in DD-RSH-CAM, which gave no clearly lower state that it holds tightly. At a charge of +1 the defect was also relaxed from the structure and spin that it has in DD-RSH-CAM, which gave the state that counts, whose gain on relaxing is from there. At a charge of 0 the defect was also relaxed from the structure and spin that it has in DD-RSH-CAM, which gave the state that counts, whose gain on relaxing is from there.", "With r²SCAN, VASP also relaxed the states that are stable or nearly so in a larger supercell, of 160 atoms whose images lie 12.0 Å apart, and corrected them likewise. That changed their energies by −0.12 eV at +3, −0.01 eV at +2, −0.02 eV at +1, +0.03 eV at 0, 0.00 eV at −1 and −0.04 eV at −2. HSE06 wasn't run in that cell, and its energies at those charges are given the same changes. Any other charge takes the change of the nearest one that was repeated.", "As the Fermi level rises through the gap, the defect's charge seems to go from +3 to +1, then 0, then −1, then −2. (+3/+1) isn't settled, and came out 0.31 eV above the valence-band top and 5.97 eV below the conduction-band bottom. It takes more than one electron at once (negative U), and there the charge +2 lies 0.11 eV higher. (+1/0) isn't settled, and came out 0.96 eV above the valence-band top and 5.32 eV below the conduction-band bottom. (0/−1) lies 1.21 eV above the valence-band top and 5.07 eV below the conduction-band bottom. (−1/−2) lies 4.01 eV above the valence-band top and 2.28 eV below the conduction-band bottom.", "Not all of that study's levels are settled.", "At a charge of −2, it has 8 O at 2.26 to 2.69 Å, where Y had 8 O at 2.30 to 2.44 Å. At a charge of −1, with one unpaired electron and 72% of the atoms' spin on one Cu, it has 4 O at 1.94 to 2.07 Å, where Y had 8 O at 2.30 to 2.44 Å (of which 4 O are now 2.92 to 3.13 Å away), and lies 0.8 Å off the site. At a charge of 0, it has 4 O at 1.91 to 2.06 Å, where Y had 8 O at 2.30 to 2.44 Å (of which 4 O are now 2.90 to 3.15 Å away), and lies 0.8 Å off the site. At a charge of +1, with one unpaired electron and 79% of the atoms' spin on two O and one Cu, it has 4 O at 1.90 to 2.04 Å, where Y had 8 O at 2.30 to 2.44 Å (of which 4 O are now 3.02 to 3.14 Å away), and lies 0.9 Å off the site.", "The defect's own relaxation in HSE06 gained 0.21 eV at +4, 0.19 eV at +3, 0.09 eV at +2, 0.03 eV at +1, 0.03 eV at 0, 0.00 eV at −1 and 0.06 eV at −2.", "At a charge of −2 the defect can capture a hole from the valence-band top, which frees 4.01 eV. The atoms then move, by 5.3 amu^½ Å in mass-weighted distance, and give 1.30 eV to phonons, so the emission peaks at 2.71 eV. Of that relaxation, 0.45 eV is the correction for the cell's size, mostly for the ions' polarisation beyond it. The motion and its forces are only those within the cell. By the forces that set off that motion, the phonons' mean energy is 56 meV, and so the Huang–Rhys factor is 23. That makes the band 0.63 eV wide at half its height in the cold, and 0.71 eV at 300 K. The two states' parabolas cross 1.4 eV up, which is the classical barrier to capture without light. Any error in HSE06's gap passes into these energies. Stiff modes rule the phonons' mean energy, so the Huang–Rhys factor is a lower bound. This isn't the light of a transition within Cu's own d or f shells, which wasn't calculated. This hybrid's light, as it's calculated here, wasn't checked against measurement.", "At a charge of 0 at least one starting structure didn't settle, or moved atoms too far out for this cell, and is left out. Where Cu has a partly filled d or f shell, its levels are less sure, since its starting structures and spins come from semilocal functionals, and a hybrid too can misplace such a shell.", "HSE06 often makes so wide a gap too narrow, by a few tenths of an eV or, in the widest, by over 2 eV, so levels may lie further from one edge or both than is given, and one just inside the true gap may be missed.", "The search can miss holes that are trapped on separate anions, and the hybrid was given a further start for them only where its notes say so, on one choice of atoms. So a state with several holes may lie lower than any here, by some tenths of an eV or more, which would move or add levels on the valence band's side."], "on DD-RSH-CAM": ["Our DFT code then relaxed the perfect cell and 15 of the defect's structures in DD-RSH-CAM, on the same lattice. The perfect cell's atoms moved by up to 0.02 Å, which gained 0.08 eV, and the defect's structures were given the same moves beforehand. The valence-band top and the gap of 8.08 eV are DD-RSH-CAM's by our DFT code for the crystal's own cell, whose atoms were relaxed likewise, but on a k-mesh and with its symmetry kept. That widened the gap by 0.01 eV. DD-RSH-CAM's share of exact exchange falls from 100% at short range to 29% at long range, which is the inverse of the crystal's electronic permittivity, and is half way between at 0.3 Å.", "The study in r²SCAN has these doubts. At a charge of +1, but for the move of the valence-band top to HSE06's, holes are bound hardly more deeply than in the perfect crystal, if at all, and may lie on the host. So that charge isn't counted. The closed shell at a charge of +2 came out unstable beside a stable open one, from whose structure it may not have been started. So a lower form or spin of it may have been missed, and its energy and levels aren't settled. At a charge of +3, some of the holes are in a bond between the host's own O atoms. In r²SCAN the lowest such bond that we found in the perfect crystal, calculated likewise, has its own level (+2/0) 0.23 eV above the valence-band top. The defect's state in r²SCAN lies only 0.05 eV lower than it would with such holes in such bonds far away, so they are taken as the host's, and that method counts no charge from +3 up. Whether a charge more positive than 0 is stable isn't known, since that turns on an energy that this method can't give. The hybrid started only from its structures and what those became in the other hybrid, so a level beside a charge of +2 and +1 isn't settled here either.", "At a charge of +3 the last holes include some on the host's atoms, up to 3.1 Å from the guest. Their level of 1.16 eV is hardly deeper, if at all, than that of a hole in the perfect crystal, which we estimate at 1.41 eV. So that charge isn't counted. Whether a charge more positive than +1 is stable isn't known.", "At each structure's end our DFT code searched for a lower electronic state, with the net spin free. The atoms were held in that search, so it can miss a state that is lower only once they have moved. At a charge of +2 the state that counts is that search's, with opposed moments and no net spin, and lies 0.88 eV below the state with no net spin from which the search began, which is part of its gain on relaxing. At a charge of 0 the state that counts is that search's, with opposed moments and no net spin, and lies 1.58 eV below the state with no net spin from which the search began, which is part of its gain on relaxing.", "At a charge of +3 the defect was also relaxed from the structure and spin that it has in HSE06, which gave no clearly lower state that it holds tightly. At a charge of +2 the defect was also relaxed from the structure and spin that it has in HSE06, which gave no clearly lower state that it holds tightly. At a charge of +1 the defect was also relaxed from the structure and spin that it has in HSE06, which gave no clearly lower state that it holds tightly. At a charge of 0 the defect was also relaxed from the structure and spin that it has in HSE06, which gave no clearly lower state that it holds tightly.", "With r²SCAN, VASP also relaxed the states that are stable or nearly so in a larger supercell, of 160 atoms whose images lie 12.0 Å apart, and corrected them likewise. That changed their energies by −0.12 eV at +3, −0.01 eV at +2, −0.02 eV at +1, +0.03 eV at 0, 0.00 eV at −1 and −0.04 eV at −2. DD-RSH-CAM wasn't run in that cell, and its energies at those charges are given the same changes. Any other charge takes the change of the nearest one that was repeated.", "As the Fermi level rises through the gap, the defect's charge seems to go from +4 to +3, then +1, then 0, then −1, then −2. (+4/+3) isn't settled, and came out 0.58 eV above the valence-band top and 7.50 eV below the conduction-band bottom. (+3/+1) isn't settled, and came out 1.16 eV above the valence-band top and 6.91 eV below the conduction-band bottom. It takes more than one electron at once (negative U), and there the charge +2 lies 0.49 eV higher. (+1/0) isn't settled, and came out 2.35 eV above the valence-band top and 5.72 eV below the conduction-band bottom. (0/−1) lies 2.60 eV above the valence-band top and 5.47 eV below the conduction-band bottom. (−1/−2) lies 5.95 eV above the valence-band top and 2.13 eV below the conduction-band bottom.", "That puts (+3/+1) 5.99 eV, (+1/0) 5.08 eV, (0/−1) 4.59 eV and (−1/−2) 2.18 eV below HSE06's conduction-band bottom. Not all of that study's levels are settled.", "At a charge of −2, it has 8 O at 2.32 to 2.67 Å, where Y had 8 O at 2.30 to 2.46 Å. At a charge of −1, with one unpaired electron and 87% of the atoms' spin on one Cu, it has 4 O at 1.94 to 2.10 Å, where Y had 8 O at 2.30 to 2.46 Å (of which 4 O are now 2.87 to 3.12 Å away), and lies 0.7 Å off the site. At a charge of 0, it has 4 O at 1.91 to 2.08 Å, where Y had 8 O at 2.30 to 2.46 Å (of which 4 O are now 2.86 to 3.15 Å away), and lies 0.8 Å off the site. At a charge of +1, with one unpaired electron and 87% of the atoms' spin on one Cu and two O, it has 4 O at 1.90 to 2.04 Å, where Y had 8 O at 2.30 to 2.46 Å (of which 4 O are now 3.03 to 3.18 Å away), and lies 0.9 Å off the site. At a charge of +3, with one unpaired electron and 88% of the atoms' spin on one Cu and two O, it has 5 O at 1.96 to 2.26 Å, where Y had 8 O at 2.30 to 2.46 Å (of which 3 O are now 2.80 to 3.23 Å away), and lies 0.8 Å off the site, and one O atom has moved 1.0 Å off its site, and two O have formed a bond of 1.44 Å.", "The defect's own relaxation in DD-RSH-CAM gained 1.30 eV at +4, 0.96 eV at +3, 1.23 eV at +2, 1.62 eV at +1, 1.75 eV at 0, 0.02 eV at −1 and 0.15 eV at −2.", "At a charge of 0 the defect can capture an electron from the conduction-band bottom, which frees 5.47 eV. The atoms then move, by 2.5 amu^½ Å in mass-weighted distance, and give 1.58 eV to phonons, so the emission peaks at 3.89 eV. Of that relaxation, 0.41 eV is the correction for the cell's size, mostly for the ions' polarisation beyond it. The motion and its forces are only those within the cell. By the forces that set off that motion, the phonons' mean energy is 68 meV, and so the Huang–Rhys factor is 23. That makes the band 0.77 eV wide at half its height in the cold, and 0.83 eV at 300 K. The two states' parabolas cross 2.4 eV up, which is the classical barrier to capture without light. Any error in DD-RSH-CAM's gap passes into these energies. Stiff modes rule the phonons' mean energy, so the Huang–Rhys factor is a lower bound. This isn't the light of a transition within Cu's own d or f shells, which wasn't calculated. This hybrid's light, as it's calculated here, wasn't checked against measurement.", "At a charge of 0 at least one starting structure didn't settle, or moved atoms too far out for this cell, and is left out. Where Cu has a partly filled d or f shell, its levels are less sure, since its starting structures and spins come from semilocal functionals, and a hybrid too can misplace such a shell.", "In our tests on oxides of Zn, Cd or main-group metals, DD-RSH-CAM's gap was usually wider than the measured one, in nine of them by 0.7 eV on average. So this gap may be too wide, and levels may lie nearer one edge or both than is given.", "The search can miss holes that are trapped on separate anions, and the hybrid was given a further start for them only where its notes say so, on one choice of atoms. So a state with several holes may lie lower than any here, by some tenths of an eV or more, which would move or add levels on the valence band's side.", "No charge more positive than +4 was calculated, though it may reach one, so a level may be missing, and the formation energy too high."]}, "run_times": ["HSE06 single point, with a search for lower states, in our DFT code, 2 runs (80 atoms): 205 to 451 s each on 8 vCPUs (AMD EPYC).", "HSE06 relaxation, with a search for lower states, in our DFT code, 17 runs (80 atoms): 130 to 6,396 s each on 8 vCPUs (AMD EPYC, Intel Xeon).", "HSE06 band edges of the host in our DFT code (80 atoms): 66 s on 16 vCPUs (AMD EPYC).", "HSE06 relaxation of the host's own cell in our DFT code (80 atoms): 94 s on 8 vCPUs (AMD EPYC).", "HSE06 band edges of the host in our DFT code (80 atoms): 434 s on 8 vCPUs (Intel Xeon).", "DD-RSH-CAM single point, with a search for lower states, in our DFT code, 2 runs (80 atoms): 325 to 853 s each on 8 vCPUs (AMD EPYC, Intel Xeon).", "DD-RSH-CAM relaxation, with a search for lower states, in our DFT code, 17 runs (80 atoms): 237 to 14,403 s each on 8 vCPUs (AMD EPYC, Intel Xeon).", "DD-RSH-CAM band edges of the host in our DFT code (80 atoms): 80 s on 16 vCPUs (AMD EPYC).", "DD-RSH-CAM relaxation of the host's own cell in our DFT code (80 atoms): 570 s on 8 vCPUs (Intel Xeon).", "DD-RSH-CAM band edges of the host in our DFT code (80 atoms): 540 s on 8 vCPUs (Intel Xeon).", "HSE06 single point of a reference in our DFT code, 2 runs (1 to 2 atoms): 32 to 38 s each on 8 vCPUs (AMD EPYC).", "r²SCAN single point, with a search for lower states, in our DFT code, 6 runs (80 atoms): 40 to 246 s each on 8 vCPUs (AMD EPYC, Intel Xeon).", "r²SCAN single point of a reference in our DFT code, 2 runs (1 to 2 atoms): 4 to 11 s each on 8 vCPUs (AMD EPYC, Intel Xeon).", "G₀W₀ of the host in our DFT code (80 atoms): 156 s on 16 vCPUs (Intel Xeon).", "G₀W₀ of a doped supercell in our DFT code, 3 runs (80 atoms): 43 to 57 s each on 16 vCPUs (AMD EPYC)."]}